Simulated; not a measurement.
{"formula": "Pd5ZnAl2", "space_group": "Pbam", "property": "orbital make-up of the electronic states", "method": {"name": "r²SCAN, with Löwdin's projections of the states", "program": "our DFT code", "known_error": "In our tests on 61 crystals, our DFT code and VASP agreed within 0.05 eV on a centre and 1 point on a share nine times in ten, but another choice of orbitals often changes a share by 10 to 60% of itself, and typically moves a centre by 0.1 eV, or by 0.3 for an early metal's d and 0.7 for a metal's p."}, "notes": ["Our DFT code projects the states on free atoms' orbitals, made orthogonal by Löwdin's method, and our own script averages over energy, so counts and shares are approximate.", "A shell's centre is the mean energy of the middle 80% of its filled states, over all its element's atoms, and its marks are the means around their 10% and 90% points. Its count includes its share of the bonds, so a formally empty shell has one too.", "In our tests against measurement (in arXiv:1505.05245 and arXiv:2007.11150), r²SCAN put the d states of Zn and Cd 1.6 to 3.2 eV too high.", "Energies are from the Fermi level, and states are counted down to −12 eV, or −17 for Zn 3d and Al 3p. A shell may have gaps between its marks, so its centre is a mean and needn't be a level. Weight in a distant band can pull a mark far out, and the centre too.", "Densities of states are of both spins, and are converged to about 5%, except beside narrow peaks and in dips. Those at the Fermi level are averaged over about 0.1 eV, so beside a steep edge they take in its tail.", "The rest of the states lies in shells that aren't named, such as most elements' outer s, or in no orbital, as between the atoms. Most metals' empty p shells aren't projected on, so their neighbours' counts and shares take in part of that weight."], "values": {"filled_shells": {"Pd 4d": {"electrons_per_atom": 9.4, "centre_eV": -3.36, "lower_mark_eV": -5.4, "upper_mark_eV": -1.6}, "Zn 3d": {"electrons_per_atom": 10.0, "centre_eV": -7.4, "lower_mark_eV": -7.6, "upper_mark_eV": -6.3}, "Al 3p": {"electrons_per_atom": 2.0, "centre_eV": -4.25, "lower_mark_eV": -7.0, "upper_mark_eV": -1.1}}, "states_at_the_fermi_level_per_eV_per_atom": 0.22, "mean_states_per_eV_per_atom_in_ranges_from_the_fermi_level": {"−1.5 to 0 eV": 0.47, "−0.3 to 0 eV": 0.22, "0 to 0.3 eV": 0.19, "0 to 1.5 eV": 0.3}, "shares_at_the_fermi_level_percent": {"Pd 4d": 34, "Al 3p": 31, "the rest": 35}, "states_at_the_fermi_level_per_eV_per_atom_of_its_element": {"Pd 4d": 0.12, "Zn 3d": 0.005, "Al 3p": 0.27}}, "structure": {"cell": {"a": 5.377, "b": 10.515, "c": 4.027}, "sites": [["Pd", "2a", 0, 0, 0], ["Pd", "4g", 0.0907, 0.2638, 0], ["Pd", "4h", 0.1941, 0.6099, 0.5], ["Zn", "2c", 0, 0.5, 0], ["Al", "4h", 0.1719, 0.86, 0.5]], "relaxed_in": "r²SCAN", "starting_structure": "a calculated one from the Alexandria database"}, "ground_state": {"method": "r²SCAN", "program": "our DFT code", "energy_above_hull_meV_per_atom": 21, "magnetic_order": "none"}, "notes_on_the_results": {"notes": ["Within 1.5 eV of the Fermi level the density of states, per eV and atom and averaged over about 0.1 eV, is highest (1.05) at the lower end of that range. Within 1.5 eV of the Fermi level it is lowest (0.19) at +0.20 eV."]}, "run_times": {"this_property": ["Our DFT code, r²SCAN single point with density of states (16 atoms, 252 k-points, 1,344-point k-mesh for the density of states): 25 s on 16 vCPUs (AMD EPYC)."]}}